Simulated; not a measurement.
{"formula": "BaPt3Ga2", "space_group": "P6/mmm", "property": "Bader charges", "method": {"name": "r²SCAN, with Bader's analysis of the density", "program": "our DFT code", "known_error": "In our tests on over 100 crystals, our DFT code's and VASP's mean charges of an element differed by 0.01 e in the median, and by about 0.3 e at most, in perchlorates, where our DFT code's match a calculation with all the electrons."}, "notes": ["A Bader charge is not an oxidation state: in a salt it's usually smaller, and in an alloy it also counts how the atoms share the space.", "Our own script averages the atoms' charges, and gives any maximum of the density on a bond between two like atoms of a non-metal or metalloid to those atoms.", "Electrons between the atoms, as in an electride, count as an atom's unless the density has a maximum there.", "The values leave out spin–orbit coupling."], "values": {"mean_charges_e": {"Ba": 1.32, "Pt": -0.84, "Ga": 0.59}, "mean_basin_volumes_Å3": {"Ba": 23.3, "Pt": 22.0, "Ga": 12.7}}, "structure": {"cell": {"a": 5.785, "c": 3.96}, "sites": [["Ba", "1a", 0, 0, 0], ["Pt", "3g", 0.5, 0, 0.5], ["Ga", "2c", "1/3", "2/3", 0]], "relaxed_in": "r²SCAN", "starting_structure": "a calculated one from the Open Quantum Materials Database"}, "ground_state": {"method": "r²SCAN", "program": "our DFT code", "energy_above_hull_meV_per_atom": 0, "magnetic_order": "none"}, "run_times": {"this_property": ["Our DFT code, r²SCAN single point with Bader charges (6 atoms, 1,053 k-points): 18 s on 4 vCPUs (AMD EPYC)."]}}